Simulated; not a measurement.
{"formula": "CuMnWO6", "space_group": "P4_2nm", "property": "orbital make-up of the electronic states", "method": {"name": "r²SCAN+U (U = 3 eV on Cu, 1.7 eV on Mn and 3 eV on W), with Löwdin's projections of the states", "program": "our DFT code", "known_error": "In our tests on eleven compounds of Cr to Ni, VASP's U, which acts on other orbitals than our DFT code's, gave the d states 1 to 9 points more of the valence edge, in one made the lowest empty state another band's, and moved the d states' centre up by up to 0.4 eV and the anion's p down by up to 0.6 in the five where those were compared, while another choice of orbitals often changes a share by 10 to 60% of itself."}, "notes": ["Our DFT code projects the states on free atoms' orbitals, made orthogonal by Löwdin's method, and our own script averages over energy, so counts and shares are approximate.", "A shell's centre is the mean energy of the middle 80% of its filled states, over all its element's atoms, and its marks are the means around their 10% and 90% points. Its count includes its share of the bonds, so a formally empty shell has one too.", "What a shell has below the lowest energy that is counted, as in the 2s bands of N, O and F, is left out, so its count can be short.", "Energies are from the valence-band top, and states are counted down to −12 eV. A shell may have gaps between its marks, so its centre is a mean and needn't be a level. Weight in a distant band can pull a mark far out, and the centre too.", "The U lowers the filled states of the shell that it acts on and raises the empty ones, so these figures depend on its size.", "The shares of the highest filled and the lowest empty state are means over any states that are degenerate with them. Those within 0.3 eV can differ, since a flatter band nearby can outweigh that state.", "The rest of the states lies in shells that aren't named, such as most elements' outer s, or in no orbital, as between the atoms. Most metals' empty p shells aren't projected on, so their neighbours' counts and shares take in part of that weight.", "These states are calculated without spin–orbit coupling, which would split W 5d.", "The remaining notes are on the crystal's structure and ground state.", "In our tests on ten oxides and oxychlorides of divalent Cu, the gap in r²SCAN with a U missed measured ones by 0.4 eV on average, and was from 1.0 too narrow to 0.4 too wide.", "r²SCAN+U can choose the wrong magnetic order, or give one to a crystal that really has none.", "Where Cu is beyond divalent, the gap and the moments can be false: r²SCAN with a U gave both to LaCuO₃, whose films are paramagnetic metals (Wang et al., arXiv:2504.07369, 2025)."], "caution": "The crystal's structure or ground state is in some doubt; see the notes after the results.", "values": {"filled_shells": {"Cu 3d": {"electrons_per_atom": 9.1, "centre_eV": -3.75, "lower_mark_eV": -6.1, "upper_mark_eV": -1.3}, "Mn 3d": {"electrons_per_atom": 4.8, "centre_eV": -4.57, "lower_mark_eV": -6.6, "upper_mark_eV": -1.8}, "W 5d": {"electrons_per_atom": 3.0, "centre_eV": -5.09, "lower_mark_eV": -6.9, "upper_mark_eV": -2.3}, "O 2p": {"electrons_per_atom": 4.9, "centre_eV": -3.56, "lower_mark_eV": -6.4, "upper_mark_eV": -1.1}}, "shares_within_0.3_eV_of_the_valence_band_top_percent": {"O 2p": 48, "Cu 3d": 40, "Mn 3d": 5, "W 5d": 3, "the rest": 5}, "shares_within_0.3_eV_of_the_conduction_band_bottom_percent": {"Cu 3d": 32, "Mn 3d": 26, "O 2p": 26, "W 5d": 9, "the rest": 7}, "shares_of_the_highest_filled_state_percent": {"O 2p": 49, "Cu 3d": 39, "Mn 3d": 4, "W 5d": 4, "the rest": 4}, "shares_of_the_lowest_empty_state_percent": {"Mn 3d": 44, "O 2p": 30, "W 5d": 19, "Cu 3d": 1, "the rest": 6}}, "structure": {"cell": {"a": 4.615, "c": 8.72}, "sites": [["Cu", "2a", 0, 0, 0], ["Mn", "2a", 0, 0, 0.3292], ["W", "2a", 0, 0, 0.6666], ["O", "4c", 0.1815, 0.1815, 0.4949], ["O", "4c", 0.2016, 0.2016, 0.1711], ["O", "4c", 0.2076, 0.2076, 0.8193]], "relaxed_in": "r²SCAN+U (U = 3 eV on Cu, 1.7 eV on Mn and 3 eV on W)", "starting_structure": "a calculated one from the Alexandria database"}, "ground_state": {"method": "r²SCAN+U", "program": "our DFT code", "energy_above_hull_meV_per_atom": 62, "magnetic_order": "antiferromagnetic"}, "notes_on_the_results": {"notes": ["The remaining notes are on the crystal's structure and ground state.", "The electrons with a U may settle in several states, and this is the lowest that a search found in this cell."]}, "run_times": {"this_property": ["Our DFT code, r²SCAN+U single point with density of states (36 atoms, 4×4×4 k-mesh, 9×9×9 k-mesh for the density of states, spin-polarised): 2.1 min on 16 vCPUs (AMD EPYC)."]}}